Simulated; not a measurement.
{"material": "amorphous SiO₂/largely crystalline HfO₂ with an oxide layer of Ca", "family": "dipole layers between amorphous silica and largely crystalline hafnia", "design": {"dopant": "Ca", "codopant": null, "share": 50}, "added_cations_1e14_per_cm2": {"Ca": 7.26}, "method": "Learned potentials made this structure. NEP89 quenched the two films, and PET-MAD relaxed them, and then, with every mass set to 25 u, melted the middle of the stack at 5000 K, held it at 3200 K for 4.5 ps, cooled it to 1400 K in 9 ps and then to 100 K, and relaxed it. r²SCAN at 500 eV (PAW, Γ point, dipole correction) then relaxed it for up to 12 steps, towards 0.12 eV/Å. Atoms tagged 0 stayed where the potentials put them, and those tagged 2 moved as one body. The undoped stacks' and crystalline oxides' values were calculated beforehand in the DFT code, with the same PAW files. A threshold shift is the vacuum step of a blank, which is the same stack with a layer of HfO₂, less this stack's.", "check_against_measurements": "This method missed its check: for six elements, differences between mean shifts were 0.32 V off, where 0.25 was allowed and predicting no change gives 0.44. That supports a large change's direction, and not its size. The other quantities are unchecked. No measured shift was compared for Ca.", "limits": "There is no silicon channel, gate metal or fixed charge, and the layer was put at the interface by hand. The potentials have no explicit long-range electrostatics. PET-MAD's energies favour large dipoles more than r²SCAN's do, so it probably exaggerates differences between layers. The slab's free faces can set its gap. The melt's height is fixed by an assumed volume for each oxide, which the added thickness mostly repeats.", "note": "This is one small glass. Its step scatters from glass to glass by 0.6 to 1.2 V, depending on the layer, so only the mean of many is a prediction. A state's shares are as the DFT code divides it among the atoms, and another division would give other shares.", "zero_of_the_shifts": "The blank only adds HfO₂ to HfO₂, which should shift nothing, yet its vacuum step lies 0.26 ± 0.05 V from that of the stack with no layer, for an unknown cause. So the zero of these shifts is unsure by about that much, and those from the blank were mostly more negative than the measured ones.", "threshold_shift_of_all_cells_V": {"mean": -0.842, "standard_error": 0.079, "cells": 128, "mean_from_the_stack_with_no_layer": -0.578}, "r2SCAN": {"vacuum_step_hafnia_less_silica_eV": -2.831, "slab_gap_eV": 2.618, "highest_filled_state_shares": {"Si": 0.04, "O": 0.94, "Hf": 0.0, "Ca": 0.02}, "lowest_empty_state_shares": {"Si": 0.0, "O": 0.39, "Hf": 0.61, "Ca": 0.0}, "threshold_shift_V": 0.739, "largest_force_left_eV_per_angstrom": 0.07, "dopants": {"Ca": {"effective_coordination_number": 4.68, "oxygen_bond_angstrom": 2.337, "share_of_its_oxygens_on_Si": 0.58, "share_of_its_oxygens_on_Hf": 0.5}}, "Si_O_Si_bridges": 43, "oxygens_on_one_Si": 11, "O_O_bonds": 0}, "structure_from_the_learned_potentials": {"cell_angstrom": [10.5, 10.5, 29.0], "elements": "Si O Si Si Si O O O O Si O O Si O O O O O Si O O Si O O Si Si O Si O Si O O O O Si O O Si O Si O O O Si Si O Si Si Si O Si O O O Si O O O O O O O O Si O O O O O Si O O O Hf Hf Hf Hf Hf Hf O Hf O Hf O O O O O Hf Hf O O O O Hf O O O Hf O O O O O Hf O O O O Hf Hf Hf Hf O O O O O O O O Hf O Hf O O O Hf O O O O Hf O O O O Hf O Hf O O Hf O Ca Ca O O Ca Ca O O O Ca Ca Ca O O O Ca", "tags": "1111011000111011111000110010011000100100011110010011110001100100001101111212212111112121222112222111121212112122121122111121122111221122222212221111111111111111", "positions_angstrom": [[9.235, 7.451, 14.514], [10.277, 2.286, 12.144], [8.776, 8.839, 12.121], [2.463, 7.565, 9.712], [8.864, 7.868, 6.595], [7.848, 1.562, 12.672], [7.817, 6.784, 14.944], [5.533, 2.681, 6.932], [7.373, 4.471, 6.292], [2.384, 2.802, 9.148], [5.336, 9.955, 14.949], [9.194, 4.088, 10.566], [1.816, 5.858, 12.156], [10.433, 10.126, 8.823], [5.182, 10.37, 10.706], [8.872, 1.23, 10.1], [8.568, 8.37, 10.598], [3.152, 1.607, 9.927], [7.531, 7.619, 9.583], [9.747, 3.645, 5.643], [7.304, 3.575, 8.736], [9.928, 2.061, 6.024], [1.612, 6.692, 10.8], [9.55, 7.64, 12.928], [4.35, 5.27, 9.052], [6.373, 3.944, 7.443], [3.24, 8.777, 10.426], [0.784, 9.171, 7.811], [3.167, 4.187, 8.933], [1.473, 6.297, 14.982], [5.615, 5.0, 13.198], [6.188, 0.344, 5.914], [8.029, 0.079, 7.759], [1.421, 7.861, 8.496], [0.086, 3.577, 11.19], [2.064, 2.247, 7.684], [4.922, 0.519, 8.266], [4.768, 5.604, 11.948], [10.311, 8.581, 6.674], [8.949, 4.845, 6.425], [3.718, 6.763, 9.132], [10.31, 6.287, 15.065], [9.465, 8.832, 15.362], [8.423, 4.646, 9.258], [4.739, 1.1, 9.778], [1.906, 10.106, 7.128], [2.13, 1.106, 6.551], [9.089, 1.184, 11.727], [5.07, 1.144, 6.766], [5.334, 5.141, 7.784], [4.272, 10.498, 13.773], [4.454, 1.559, 13.469], [5.6, 2.348, 10.162], [7.704, 6.001, 9.775], [7.746, 10.481, 6.153], [3.649, 1.097, 5.968], [9.071, 6.394, 5.92], [5.147, 5.03, 10.477], [4.864, 7.21, 11.917], [9.815, 1.931, 7.652], [0.899, 1.515, 5.553], [0.669, 4.679, 12.254], [9.45, 4.824, 7.982], [9.256, 0.728, 8.591], [8.181, 7.773, 8.08], [7.981, 8.925, 5.713], [3.226, 5.064, 12.182], [7.472, 9.156, 13.0], [8.751, 1.072, 5.436], [4.794, 8.799, 11.038], [6.053, 8.152, 9.979], [1.07, 3.197, 10.002], [9.001, 1.87, 15.828], [7.09, 9.012, 23.135], [3.765, 8.908, 16.036], [8.84, 6.428, 22.036], [5.338, 1.176, 22.033], [3.599, 5.15, 19.474], [5.338, 6.425, 22.037], [4.798, 9.455, 17.645], [7.001, 4.872, 19.398], [5.219, 8.873, 19.884], [8.829, 1.783, 17.78], [0.125, 0.667, 17.798], [1.837, 10.307, 23.504], [8.851, 5.714, 19.775], [0.093, 5.019, 21.557], [1.762, 6.188, 19.942], [0.09, 9.014, 23.136], [1.838, 6.426, 22.04], [0.086, 10.268, 21.552], [1.822, 0.972, 19.824], [1.552, 2.131, 15.988], [3.587, 10.264, 21.549], [0.09, 3.762, 23.138], [7.09, 2.289, 21.746], [1.837, 2.613, 23.561], [5.441, 6.216, 19.925], [5.559, 7.569, 18.221], [2.019, 8.881, 19.783], [7.486, 3.206, 18.424], [8.84, 7.863, 23.563], [10.264, 3.156, 18.395], [5.338, 10.304, 23.506], [6.871, 10.107, 19.439], [0.09, 7.545, 21.746], [2.169, 3.866, 18.879], [5.238, 3.265, 16.272], [8.837, 10.305, 23.51], [3.62, 10.135, 19.29], [8.84, 1.177, 22.035], [3.59, 9.012, 23.134], [0.274, 10.045, 19.494], [1.839, 7.866, 23.564], [5.334, 0.98, 19.848], [2.31, 9.48, 17.405], [7.091, 10.262, 21.55], [3.588, 7.538, 21.748], [3.586, 6.704, 18.198], [7.365, 8.501, 18.405], [1.799, 6.81, 13.464], [5.484, 2.263, 17.943], [0.089, 2.296, 21.743], [1.681, 2.109, 17.978], [0.34, 6.003, 17.768], [7.09, 7.539, 21.746], [8.836, 5.054, 23.507], [1.644, 7.565, 18.184], [8.819, 0.564, 19.751], [3.614, 1.43, 17.943], [5.339, 2.612, 23.56], [3.585, 5.012, 21.554], [0.205, 4.882, 19.344], [6.982, 0.799, 17.709], [7.087, 5.013, 21.552], [3.588, 2.289, 21.746], [5.337, 5.054, 23.51], [3.588, 3.761, 23.137], [8.841, 2.613, 23.563], [1.836, 1.178, 22.032], [5.099, 3.806, 19.198], [5.339, 7.864, 23.56], [7.089, 3.76, 23.135], [1.839, 5.056, 23.516], [6.014, 2.753, 12.148], [5.973, 7.844, 13.842], [4.479, 9.323, 12.686], [2.87, 10.138, 14.614], [0.774, 10.279, 15.703], [6.164, 5.278, 15.607], [1.925, 4.77, 15.163], [2.058, 7.453, 15.988], [10.317, 8.464, 18.457], [8.842, 7.197, 17.346], [7.617, 0.266, 14.614], [0.011, 3.462, 14.954], [6.833, 5.942, 17.724], [9.68, 10.214, 12.14], [5.072, 7.346, 16.036], [3.43, 3.016, 14.93]]}, "structure_after_r2SCAN": {"cell_angstrom": [10.5, 10.5, 29.0], "elements": "Si O Si Si Si O O O O Si O O Si O O O O O Si O O Si O O Si Si O Si O Si O O O O Si O O Si O Si O O O Si Si O Si Si Si O Si O O O Si O O O O O O O O Si O O O O O Si O O O Hf Hf Hf Hf Hf Hf O Hf O Hf O O O O O Hf Hf O O O O Hf O O O Hf O O O O O Hf O O O O Hf Hf Hf Hf O O O O O O O O Hf O Hf O O O Hf O O O O Hf O O O O Hf O Hf O O Hf O Ca Ca O O Ca Ca O O O Ca Ca Ca O O O Ca", "tags": "1111011000111011111000110010011000100100011110010011110001100100001101111212212111112121222112222111121212112122121122111121122111221122222212221111111111111111", "positions_angstrom": [[9.297, 7.34, 14.369], [10.278, 2.289, 12.144], [8.843, 8.83, 12.063], [2.451, 7.547, 9.697], [8.864, 7.868, 6.595], [7.87, 1.526, 12.645], [7.876, 6.668, 14.767], [5.533, 2.681, 6.932], [7.373, 4.471, 6.292], [2.384, 2.802, 9.148], [5.382, 9.948, 14.863], [9.168, 4.08, 10.572], [1.827, 5.801, 12.082], [10.433, 10.126, 8.823], [5.15, 10.351, 10.67], [8.881, 1.233, 10.1], [8.579, 8.419, 10.539], [3.143, 1.614, 9.944], [7.54, 7.622, 9.568], [9.747, 3.645, 5.643], [7.304, 3.575, 8.736], [9.928, 2.061, 6.024], [1.596, 6.616, 10.73], [9.615, 7.584, 12.794], [4.35, 5.27, 9.052], [6.373, 3.944, 7.443], [3.208, 8.749, 10.442], [0.784, 9.171, 7.811], [3.167, 4.187, 8.933], [1.516, 6.214, 14.859], [5.602, 4.932, 13.136], [6.188, 0.344, 5.914], [8.029, 0.079, 7.759], [1.421, 7.861, 8.496], [0.069, 3.566, 11.158], [2.064, 2.247, 7.684], [4.922, 0.519, 8.266], [4.751, 5.551, 11.898], [10.311, 8.581, 6.674], [8.949, 4.845, 6.425], [3.718, 6.763, 9.132], [10.357, 6.153, 14.899], [9.548, 8.679, 15.262], [8.419, 4.652, 9.248], [4.72, 1.095, 9.764], [1.906, 10.106, 7.128], [2.13, 1.106, 6.551], [9.118, 1.161, 11.712], [5.07, 1.144, 6.766], [5.334, 5.141, 7.784], [4.331, 10.474, 13.67], [4.528, 1.521, 13.333], [5.599, 2.337, 10.114], [7.72, 6.01, 9.792], [7.746, 10.481, 6.153], [3.649, 1.097, 5.968], [9.071, 6.394, 5.92], [5.18, 4.995, 10.444], [4.821, 7.147, 11.877], [9.815, 1.931, 7.652], [0.899, 1.515, 5.553], [0.665, 4.644, 12.242], [9.45, 4.824, 7.982], [9.256, 0.728, 8.591], [8.181, 7.773, 8.08], [7.981, 8.925, 5.713], [3.22, 4.972, 12.106], [7.554, 9.128, 12.966], [8.751, 1.072, 5.436], [4.787, 8.773, 10.992], [6.059, 8.131, 9.986], [1.052, 3.188, 9.981], [9.078, 1.826, 15.63], [7.158, 8.849, 22.899], [3.819, 8.841, 15.867], [8.908, 6.265, 21.8], [5.405, 1.014, 21.797], [3.664, 5.009, 19.237], [5.406, 6.263, 21.801], [4.874, 9.354, 17.465], [7.064, 4.738, 19.16], [5.285, 8.736, 19.672], [8.907, 1.672, 17.566], [0.188, 0.543, 17.553], [1.905, 10.144, 23.268], [8.916, 5.588, 19.548], [0.161, 4.857, 21.32], [1.834, 6.043, 19.724], [0.157, 8.852, 22.9], [1.906, 6.264, 21.804], [0.153, 10.106, 21.315], [1.89, 0.848, 19.598], [1.619, 2.054, 15.762], [3.654, 10.101, 21.313], [0.157, 3.6, 22.901], [7.158, 2.127, 21.509], [1.904, 2.45, 23.325], [5.506, 6.077, 19.701], [5.616, 7.442, 18.007], [2.088, 8.747, 19.588], [7.548, 3.073, 18.21], [8.908, 7.701, 23.327], [10.33, 3.01, 18.227], [5.406, 10.142, 23.27], [6.929, 9.978, 19.186], [0.158, 7.382, 21.509], [2.234, 3.753, 18.609], [5.325, 3.145, 16.054], [8.904, 10.143, 23.274], [3.677, 10.019, 19.073], [8.908, 1.014, 21.799], [3.657, 8.85, 22.898], [0.345, 9.925, 19.253], [1.906, 7.704, 23.328], [5.411, 0.851, 19.62], [2.375, 9.397, 17.248], [7.158, 10.1, 21.314], [3.656, 7.376, 21.512], [3.651, 6.564, 17.983], [7.422, 8.372, 18.171], [1.854, 6.778, 13.366], [5.556, 2.134, 17.706], [0.156, 2.134, 21.506], [1.749, 1.988, 17.733], [0.414, 5.875, 17.558], [7.158, 7.376, 21.51], [8.904, 4.892, 23.271], [1.712, 7.441, 17.997], [8.884, 0.423, 19.527], [3.686, 1.317, 17.722], [5.407, 2.45, 23.324], [3.653, 4.849, 21.318], [0.277, 4.748, 19.113], [7.067, 0.667, 17.451], [7.154, 4.85, 21.316], [3.656, 2.127, 21.51], [5.404, 4.891, 23.274], [3.655, 3.598, 22.901], [8.908, 2.451, 23.327], [1.904, 1.016, 21.796], [5.163, 3.679, 18.953], [5.407, 7.701, 23.324], [7.157, 3.598, 22.899], [1.906, 4.893, 23.28], [6.088, 2.752, 12.056], [6.046, 7.78, 13.718], [4.569, 9.264, 12.639], [2.921, 10.11, 14.48], [0.81, 10.19, 15.468], [6.216, 5.176, 15.403], [2.0, 4.702, 15.023], [2.096, 7.376, 15.85], [10.382, 8.325, 18.275], [8.915, 7.067, 17.162], [7.609, 0.257, 14.55], [0.099, 3.357, 14.635], [6.891, 5.814, 17.505], [9.749, 10.206, 12.124], [5.117, 7.267, 15.85], [3.498, 2.989, 14.72]]}, "run_times": ["melt and quench of 2 cells with the learned potential PET-MAD, 64 runs (160 atoms): 2,224 to 5,007 s each on 4 vCPUs (AMD EPYC, Intel Xeon).", "r²SCAN relaxation, 128 runs (160 atoms): 94 to 841 s each on 16 vCPUs (AMD EPYC, Intel Xeon).", "HSE06 single point, 4 runs (160 atoms): 440 to 697 s each on 16 vCPUs (AMD EPYC, Intel Xeon)."]}